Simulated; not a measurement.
{"material": "Ni₃Sb on AlGaN₂(0001)", "family": "contacts to nitride semiconductors", "design": {"semiconductor": "AlGaN2", "face": "(0001)", "contact": "Ni3Sb"}, "name": "Ni₃Sb on AlGaN₂(0001)", "semiconductor": "AlGaN2", "semiconductor_face": "(0001)", "contact": "Ni3Sb", "contact_structure": "relaxed from COD 1537947", "contact_space_group": "Pmmn", "spin": "none, so any magnetic order is left out", "terminating_element": null, "segregated_element": null, "method": "Periodic cells of alternating semiconductor and contact, each with two interfaces and its own orientation of the contact, which takes the strain. The learned potential PET-MAD chose each cell's endings and arrangement. Our DFT code then relaxed all but the semiconductor's middle in r²SCAN (PAW, 480 eV). A barrier joins r²SCAN's Fermi level to the bulk's HSE06 band edges through the electrostatic potential in that middle, with spin–orbit coupling in the valence edge. It is the named face's, and the interface energy is the mean of that face's and the opposite one's. The interface energy is against the bulk semiconductor and the strained contact, whose strain energy is the learned potential's, at the chemical potentials given, which are in the middle of any range that is left free, and against the pure element for any added atoms. That with no reservoir has each cell at the potentials that favour it least, of those that the two crystals allow with the difference between the two mixed elements held as given. A relaxation has settled once its forces are under 0.12 eV/Å and the next step promises under 0.03 eV, or once they are under 0.35 eV/Å and two steps have gained under 0.03 eV.", "check_against_measurements": {"summary": "This method failed its comparison with measurements on such contacts. Against published electron barriers of 13 contacts on GaN and AlN, it was 1.16 eV off (root mean square), though studies of n-type and p-type layers differ by more than that among themselves. Within one study, the difference between two contacts was 1.00 eV off, which is worse than the 0.42 eV of predicting none. AlGaN₂, BN, most compounds and interface energies are unchecked. That comparison came before the search was made to favour stoichiometric faces, and a rerun of most of its cases was still worse than predicting none. The calculated gaps of GaN and AlN are 3.15 and 5.61 eV, against a measured 3.43 (Liu et al., MRS Proceedings) and 6.02 (Physical Review B 82, 075208, 2010). So these values are this method's, and aren't known to be a real contact's.", "properties": {}}, "notes": ["across this face the ordered alloy is a stack of pure planes, and each face is tried with only three of its four endings, so which parent compound's layer the contact meets, and a surplus of up to a plane, needn't be a preference", "on this polar face the barrier is rough, as the potential's slope in the semiconductor's middle is followed in a straight line to the face", "every interface is clean and at 0 K; the search lets the outer 3 to 4 Å of each crystal mix, which for a reactive metal can take up most or all of the contact, as that may be only 11 Å thick", "the search is short and can miss the lowest arrangement, and the barriers have no image lowering or band bending", "the k-mesh is shifted to leave out the zone's centre, so states at a band's very edge aren't sampled; a negative barrier means that the Fermi level lies in the band, and its size is rough", "VASP supplied the band edges' small steps from the k-mesh to the true extrema, and the spin–orbit shift", "the two mixed elements' chemical potentials differ as the energies of formation of AlN and GaN do, or as nearly as the contact allows", "in choosing the cells, any more or less N than a stoichiometric face has was priced at whichever end of the semiconductor's range of chemical potentials favours it least", "AlGaN₂ is an ordered crystal, which stands for the alloy with equal parts", "the search could add or remove outer atoms, so the element that meets the contact needn't be the one that usually ends this face"], "electron_barrier_eV": 1.12, "hole_barrier_eV": 3.07, "hse06_band_gap_eV": 4.18, "interface_energy_J_per_m2": 1.52, "interface_energy_with_no_reservoir_J_per_m2": 1.6, "values_are": "means over the cells", "cells_without_a_result": 0, "barrier_standard_error_eV": 0.14, "barrier_standard_error_is": "from the 0.27 eV by which such a contact's cells usually scatter", "chemical_potentials_against_the_elements_eV": {"Al": -2.6, "Ga": -0.65, "N": -0.65, "Ni": -0.07, "Sb": -0.2}, "cells": [{"contact_face": "(011)", "contact_strains_percent": [4.2, -2.0], "area_angstrom2": 60.0, "formula": "Al28Ga35N63Ni38Sb16", "electron_barrier_eV": 1.11, "hole_barrier_eV": 3.07, "interface_energy_J_per_m2": 1.44, "rough_electron_barrier_at_the_opposite_face_eV": 2.09, "k_mesh": [4, 4, 1], "largest_force_eV_per_angstrom": 0.081, "relaxation_settled": true, "thickest_mixed_layer_angstrom": 0.0, "contact_atoms": 54, "contact_atoms_over_3.6_angstrom_from_the_semiconductors": 40, "structure_from_the_learned_potential": {"lattice_angstrom": [[-1.573, 8.172, 0.0], [-6.291, -5.448, 0.0], [-0.669, -4.823, 35.871]], "species": ["Ni", "Ni", "Ni", "Ni", "Ni", "Ni", "Ni", "Ni", "Ni", "Sb", "Sb", "Sb", "Sb", "Ni", "Ni", "Ni", "N", "N", "N", "N", "N", "N", "N", "Ga", "Ga", "Ga", "Ga", "Ga", "Ga", "Ga", "N", "N", "N", "N", "N", "N", "N", "Al", "Al", "Al", "Al", "Al", "Al", "Al", "N", "N", "N", "N", "N", "N", "N", "Ga", "Ga", "Ga", "Ga", "Ga", "Ga", "Ga", "N", "N", "N", "N", "N", "N", "N", "Al", "Al", "Al", "Al", "Al", "Al", "Al", "N", "N", "N", "N", "N", "N", "N", "Ga", "Ga", "Ga", "Ga", "Ga", "Ga", "Ga", "N", "N", "N", "N", "N", "N", "N", "Al", "Al", "Al", "Al", "Al", "Al", "Al", "N", "N", "N", "N", "N", "N", "N", "Ga", "Ga", "Ga", "Ga", "Ga", "Ga", "Ga", "N", "N", "N", "N", "N", "N", "N", "Al", "Al", "Al", "Al", "Al", "Al", "Al", "N", "N", "N", "N", "N", "N", "N", "Ga", "Ga", "Ga", "Ga", "Ga", "Ga", "Ga", "Sb", "Sb", "Sb", "Sb", "Ni", "Ni", "Ni", "Ni", "Ni", "Ni", "Ni", "Ni", "Ni", "Ni", "Ni", "Ni", "Sb", "Sb", "Sb", "Sb", "Ni", "Ni", "Ni", "Ni", "Ni", "Ni", "Ni", "Ni", "Ni", "Ni", "Ni", "Ni", "Sb", "Sb", "Sb", "Sb", "Ni", "Ni"], "cartesian_positions_angstrom": [[-1.298, 3.412, -15.125], [-4.488, 0.739, -15.068], [-7.056, 0.423, -14.722], [-3.821, 3.216, -14.686], [-6.036, -3.853, -14.075], [-2.793, -1.21, -14.035], [-5.408, -1.431, -13.865], [-2.163, 1.26, -13.862], [-5.942, 2.323, -13.604], [-4.002, -3.199, -12.732], [-1.986, 7.65, -12.76], [-1.479, 3.304, -12.607], [-4.091, 0.424, -12.566], [-3.028, 5.335, -12.43], [-6.599, 0.12, -12.368], [-4.078, 2.936, -12.305], [-0.064, -0.022, -10.588], [-4.653, -2.772, -10.588], [-3.236, 0.016, -10.534], [-3.142, 5.445, -10.484], [-1.526, 2.754, -10.49], [-4.668, 2.745, -10.464], [-6.317, -0.004, -10.465], [-6.251, -3.656, -9.937], [-6.284, 1.834, -9.921], [-1.634, -0.91, -9.884], [-4.759, -0.956, -9.857], [-3.122, 1.819, -9.83], [-4.684, 4.535, -9.792], [-1.582, 4.578, -9.781], [-6.28, -3.637, -7.95], [-6.292, 1.826, -7.927], [-1.586, -0.904, -7.918], [-4.725, -0.924, -7.9], [-3.131, 1.811, -7.882], [-4.716, 4.545, -7.856], [-1.578, 4.54, -7.848], [0.0, 0.0, -7.345], [-4.719, 2.719, -7.319], [-6.289, 0.012, -7.322], [-3.151, -0.007, -7.318], [-4.725, -2.732, -7.31], [-1.558, 2.715, -7.315], [-3.148, 5.458, -7.294], [-4.726, -2.726, -5.424], [-6.288, 0.006, -5.43], [-3.149, -0.003, -5.429], [-4.719, 2.722, -5.428], [-0.003, 0.001, -5.447], [-1.568, 2.72, -5.427], [-3.146, 5.454, -5.412], [-6.292, -3.637, -4.756], [-1.569, 4.54, -4.761], [-4.721, -0.908, -4.758], [-6.294, 1.819, -4.761], [-1.572, -0.902, -4.757], [-3.146, 1.815, -4.76], [-4.72, 4.539, -4.758], [-6.291, -3.632, -2.798], [-1.573, 4.54, -2.798], [-4.718, -0.908, -2.798], [-6.291, 1.816, -2.798], [-1.573, -0.908, -2.798], [-3.145, 1.816, -2.798], [-4.718, 4.54, -2.798], [-4.718, -2.724, -2.226], [-6.291, 0.0, -2.226], [-3.145, 0.0, -2.226], [-4.718, 2.724, -2.226], [0.0, 0.0, -2.226], [-1.573, 2.724, -2.226], [-3.145, 5.448, -2.226], [-4.718, -2.724, -0.334], [-6.291, 0.0, -0.334], [-3.145, 0.0, -0.334], [-4.718, 2.724, -0.334], [0.0, 0.0, -0.334], [-1.573, 2.724, -0.334], [-3.145, 5.448, -0.334], [-6.291, -3.632, 0.334], [-1.573, 4.54, 0.334], [-4.718, -0.908, 0.334], [-6.291, 1.816, 0.334], [-1.573, -0.908, 0.334], [-3.145, 1.816, 0.334], [-4.718, 4.54, 0.334], [-6.291, -3.632, 2.3], [-1.573, 4.54, 2.3], [-4.718, -0.908, 2.3], [-6.291, 1.816, 2.3], [-1.573, -0.908, 2.3], [-3.145, 1.816, 2.3], [-4.718, 4.54, 2.3], [-4.718, -2.724, 2.872], [-6.291, 0.0, 2.872], [-3.145, 0.0, 2.872], [-4.718, 2.724, 2.872], [0.0, 0.0, 2.872], [-1.573, 2.724, 2.872], [-3.145, 5.448, 2.872], [-4.718, -2.726, 4.773], [-6.292, -0.0, 4.782], [-3.146, 0.002, 4.766], [-4.72, 2.724, 4.774], [-0.003, 0.002, 4.779], [-1.572, 2.723, 4.78], [-3.148, 5.45, 4.787], [-6.286, -3.629, 5.423], [-1.574, 4.538, 5.417], [-4.71, -0.91, 5.412], [-6.292, 1.82, 5.419], [-1.579, -0.898, 5.42], [-3.149, 1.813, 5.416], [-4.724, 4.535, 5.423], [-4.704, -0.914, 7.379], [-1.586, -0.888, 7.406], [-6.292, 1.818, 7.408], [-4.721, 4.53, 7.413], [-6.281, -3.629, 7.414], [-3.149, 1.811, 7.388], [-1.574, 4.535, 7.429], [-1.582, 2.693, 7.93], [-4.705, 2.708, 7.96], [-3.162, 5.47, 7.904], [-6.257, -0.006, 7.908], [-3.169, 0.015, 7.985], [-0.006, 0.002, 7.945], [-4.709, -2.708, 7.965], [-6.255, -0.024, 9.814], [-4.7, 2.677, 9.882], [-3.15, 5.48, 9.833], [-3.207, 0.037, 9.888], [-1.573, 2.704, 9.862], [-0.026, 0.002, 9.878], [-4.682, -2.698, 9.886], [-1.564, 4.544, 10.172], [-3.109, 1.814, 10.724], [-6.305, 1.793, 10.44], [-4.703, 4.514, 10.45], [-1.632, -0.879, 10.494], [-6.262, -3.623, 10.488], [-4.737, -0.903, 10.742], [-3.808, 3.895, 12.912], [-6.67, 1.016, 12.992], [-2.583, -0.562, 13.039], [-5.995, -3.254, 13.12], [-5.065, -0.897, 13.221], [-2.334, 1.942, 13.323], [-2.638, 5.827, 14.087], [-5.929, 3.172, 14.159], [-3.632, -2.616, 14.442], [-0.537, 0.136, 14.46], [-4.352, 1.174, 14.685], [-7.283, -1.524, 14.594], [-3.584, 3.646, 15.344], [-6.813, 0.998, 15.437], [-5.715, -3.414, 15.744], [-2.575, -0.706, 15.709], [-1.976, 1.752, 16.013], [-5.094, -0.944, 16.027], [-5.634, 2.85, 16.66], [-2.533, 5.573, 16.625], [-1.922, 8.076, 16.97], [-5.063, 5.342, 16.953], [-7.133, -1.8, 17.329], [-3.97, 0.906, 17.471], [-6.471, 0.626, 17.884], [-3.34, 3.349, 17.849], [-5.484, -3.702, 18.249], [-2.34, -0.976, 18.237], [-1.731, 1.467, 18.579], [-4.838, -1.234, 18.588], [-5.314, 2.459, 19.232], [-2.184, 5.193, 19.178], [-7.863, 2.242, 19.48], [-4.741, 4.949, 19.477], [-3.711, 0.588, 20.054], [-6.859, -2.102, 19.853], [-6.253, 0.332, 20.404], [-3.073, 3.067, 20.368]]}, "structure_relaxed_in_r2scan": {"lattice_angstrom": [[-1.573, 8.172, 0.0], [-6.291, -5.448, 0.0], [-0.747, -4.865, 35.809]], "species": ["Ni", "Ni", "Ni", "Ni", "Ni", "Ni", "Ni", "Ni", "Ni", "Sb", "Sb", "Sb", "Sb", "Ni", "Ni", "Ni", "N", "N", "N", "N", "N", "N", "N", "Ga", "Ga", "Ga", "Ga", "Ga", "Ga", "Ga", "N", "N", "N", "N", "N", "N", "N", "Al", "Al", "Al", "Al", "Al", "Al", "Al", "N", "N", "N", "N", "N", "N", "N", "Ga", "Ga", "Ga", "Ga", "Ga", "Ga", "Ga", "N", "N", "N", "N", "N", "N", "N", "Al", "Al", "Al", "Al", "Al", "Al", "Al", "N", "N", "N", "N", "N", "N", "N", "Ga", "Ga", "Ga", "Ga", "Ga", "Ga", "Ga", "N", "N", "N", "N", "N", "N", "N", "Al", "Al", "Al", "Al", "Al", "Al", "Al", "N", "N", "N", "N", "N", "N", "N", "Ga", "Ga", "Ga", "Ga", "Ga", "Ga", "Ga", "N", "N", "N", "N", "N", "N", "N", "Al", "Al", "Al", "Al", "Al", "Al", "Al", "N", "N", "N", "N", "N", "N", "N", "Ga", "Ga", "Ga", "Ga", "Ga", "Ga", "Ga", "Sb", "Sb", "Sb", "Sb", "Ni", "Ni", "Ni", "Ni", "Ni", "Ni", "Ni", "Ni", "Ni", "Ni", "Ni", "Ni", "Sb", "Sb", "Sb", "Sb", "Ni", "Ni", "Ni", "Ni", "Ni", "Ni", "Ni", "Ni", "Ni", "Ni", "Ni", "Ni", "Sb", "Sb", "Sb", "Sb", "Ni", "Ni"], "cartesian_positions_angstrom": [[-1.23, 3.47, -15.114], [-4.433, 0.82, -15.058], [-6.964, 0.478, -14.741], [-3.739, 3.293, -14.619], [-6.022, -3.792, -14.025], [-2.721, -1.201, -14.005], [-5.342, -1.379, -13.849], [-2.132, 1.269, -13.825], [-5.92, 2.4, -13.584], [-3.989, -3.172, -12.716], [-1.963, 7.647, -12.763], [-1.458, 3.32, -12.606], [-4.064, 0.442, -12.554], [-3.065, 5.324, -12.398], [-6.578, 0.136, -12.381], [-4.058, 2.933, -12.258], [-0.07, -0.028, -10.58], [-4.653, -2.776, -10.57], [-3.242, 0.015, -10.516], [-3.148, 5.436, -10.447], [-1.524, 2.762, -10.476], [-4.677, 2.737, -10.427], [-6.32, -0.002, -10.45], [-6.255, -3.66, -9.945], [-6.292, 1.828, -9.918], [-1.64, -0.917, -9.89], [-4.769, -0.958, -9.86], [-3.119, 1.819, -9.83], [-4.689, 4.529, -9.781], [-1.581, 4.579, -9.778], [-6.283, -3.639, -7.94], [-6.298, 1.823, -7.915], [-1.589, -0.906, -7.908], [-4.73, -0.926, -7.89], [-3.132, 1.81, -7.873], [-4.721, 4.543, -7.838], [-1.581, 4.538, -7.836], [-0.005, -0.0, -7.344], [-4.723, 2.717, -7.319], [-6.292, 0.009, -7.322], [-3.154, -0.01, -7.32], [-4.73, -2.734, -7.308], [-1.559, 2.714, -7.315], [-3.151, 5.456, -7.294], [-4.727, -2.727, -5.415], [-6.289, 0.004, -5.423], [-3.15, -0.005, -5.424], [-4.719, 2.719, -5.422], [-0.004, -0.001, -5.438], [-1.569, 2.718, -5.419], [-3.147, 5.452, -5.406], [-6.293, -3.639, -4.758], [-1.57, 4.538, -4.765], [-4.722, -0.91, -4.761], [-6.295, 1.818, -4.764], [-1.574, -0.904, -4.761], [-3.146, 1.812, -4.764], [-4.722, 4.537, -4.763], [-6.291, -3.632, -2.798], [-1.573, 4.54, -2.798], [-4.718, -0.908, -2.798], [-6.291, 1.816, -2.798], [-1.573, -0.908, -2.798], [-3.145, 1.816, -2.798], [-4.718, 4.54, -2.798], [-4.718, -2.724, -2.226], [-6.291, 0.0, -2.226], [-3.145, 0.0, -2.226], [-4.718, 2.724, -2.226], [0.0, 0.0, -2.226], [-1.573, 2.724, -2.226], [-3.145, 5.448, -2.226], [-4.718, -2.724, -0.334], [-6.291, 0.0, -0.334], [-3.145, 0.0, -0.334], [-4.718, 2.724, -0.334], [0.0, 0.0, -0.334], [-1.573, 2.724, -0.334], [-3.145, 5.448, -0.334], [-6.291, -3.632, 0.334], [-1.573, 4.54, 0.334], [-4.718, -0.908, 0.334], [-6.291, 1.816, 0.334], [-1.573, -0.908, 0.334], [-3.145, 1.816, 0.334], [-4.718, 4.54, 0.334], [-6.291, -3.632, 2.3], [-1.573, 4.54, 2.3], [-4.718, -0.908, 2.3], [-6.291, 1.816, 2.3], [-1.573, -0.908, 2.3], [-3.145, 1.816, 2.3], [-4.718, 4.54, 2.3], [-4.718, -2.724, 2.872], [-6.291, 0.0, 2.872], [-3.145, 0.0, 2.872], [-4.718, 2.724, 2.872], [0.0, 0.0, 2.872], [-1.573, 2.724, 2.872], [-3.145, 5.448, 2.872], [-4.717, -2.726, 4.77], [-6.292, 0.002, 4.774], [-3.146, 0.005, 4.764], [-4.72, 2.725, 4.77], [-0.001, 0.004, 4.774], [-1.571, 2.724, 4.772], [-3.148, 5.452, 4.778], [-6.288, -3.628, 5.433], [-1.574, 4.539, 5.422], [-4.712, -0.909, 5.418], [-6.293, 1.821, 5.428], [-1.579, -0.897, 5.426], [-3.148, 1.817, 5.425], [-4.722, 4.536, 5.43], [-4.71, -0.909, 7.374], [-1.588, -0.886, 7.396], [-6.296, 1.82, 7.401], [-4.72, 4.533, 7.404], [-6.284, -3.625, 7.408], [-3.148, 1.821, 7.386], [-1.577, 4.539, 7.401], [-1.58, 2.709, 7.956], [-4.711, 2.71, 7.983], [-3.157, 5.47, 7.923], [-6.27, -0.006, 7.929], [-3.17, 0.021, 7.992], [-0.01, 0.005, 7.968], [-4.707, -2.707, 7.98], [-6.269, -0.024, 9.816], [-4.709, 2.678, 9.887], [-3.149, 5.482, 9.827], [-3.205, 0.047, 9.876], [-1.565, 2.718, 9.872], [-0.032, 0.007, 9.882], [-4.675, -2.701, 9.884], [-1.573, 4.556, 10.293], [-3.106, 1.819, 10.736], [-6.315, 1.793, 10.486], [-4.697, 4.511, 10.487], [-1.642, -0.878, 10.526], [-6.256, -3.617, 10.519], [-4.733, -0.895, 10.718], [-3.775, 3.891, 12.916], [-6.642, 0.987, 13.001], [-2.548, -0.614, 13.053], [-5.97, -3.283, 13.134], [-5.03, -0.913, 13.183], [-2.329, 1.897, 13.272], [-2.599, 5.802, 14.072], [-5.904, 3.152, 14.134], [-3.634, -2.625, 14.43], [-0.521, 0.122, 14.449], [-4.346, 1.157, 14.664], [-7.278, -1.547, 14.519], [-3.584, 3.641, 15.355], [-6.814, 0.976, 15.443], [-5.719, -3.405, 15.734], [-2.602, -0.686, 15.701], [-1.978, 1.754, 15.968], [-5.106, -0.944, 16.004], [-5.631, 2.838, 16.647], [-2.542, 5.58, 16.618], [-1.906, 8.077, 16.936], [-5.051, 5.331, 16.93], [-7.156, -1.776, 17.285], [-3.981, 0.929, 17.441], [-6.448, 0.624, 17.892], [-3.34, 3.346, 17.854], [-5.505, -3.682, 18.196], [-2.347, -0.965, 18.203], [-1.731, 1.474, 18.525], [-4.831, -1.243, 18.566], [-5.315, 2.463, 19.249], [-2.188, 5.197, 19.16], [-7.86, 2.248, 19.445], [-4.746, 4.958, 19.458], [-3.702, 0.584, 20.024], [-6.855, -2.104, 19.812], [-6.24, 0.303, 20.394], [-3.048, 3.05, 20.339]]}}, {"contact_face": "(011)", "contact_strains_percent": [4.2, -2.0], "area_angstrom2": 60.0, "formula": "Al28Ga35N63Ni38Sb16", "electron_barrier_eV": 1.09, "hole_barrier_eV": 3.09, "interface_energy_J_per_m2": 1.44, "rough_electron_barrier_at_the_opposite_face_eV": 2.07, "k_mesh": [4, 4, 1], "largest_force_eV_per_angstrom": 0.086, "relaxation_settled": true, "thickest_mixed_layer_angstrom": 0.0, "contact_atoms": 54, "contact_atoms_over_3.6_angstrom_from_the_semiconductors": 39, "structure_from_the_learned_potential": {"lattice_angstrom": [[-1.573, 8.172, 0.0], [-6.291, -5.448, 0.0], [-1.79, 2.04, 35.868]], "species": ["Ni", "Ni", "Ni", "Ni", "Ni", "Ni", "Ni", "Ni", "Ni", "Sb", "Sb", "Sb", "Sb", "Ni", "Ni", "Ni", "N", "N", "N", "N", "N", "N", "N", "Ga", "Ga", "Ga", "Ga", "Ga", "Ga", "Ga", "N", "N", "N", "N", "N", "N", "N", "Al", "Al", "Al", "Al", "Al", "Al", "Al", "N", "N", "N", "N", "N", "N", "N", "Ga", "Ga", "Ga", "Ga", "Ga", "Ga", "Ga", "N", "N", "N", "N", "N", "N", "N", "Al", "Al", "Al", "Al", "Al", "Al", "Al", "N", "N", "N", "N", "N", "N", "N", "Ga", "Ga", "Ga", "Ga", "Ga", "Ga", "Ga", "N", "N", "N", "N", "N", "N", "N", "Al", "Al", "Al", "Al", "Al", "Al", "Al", "N", "N", "N", "N", "N", "N", "N", "Ga", "Ga", "Ga", "Ga", "Ga", "Ga", "Ga", "N", "N", "N", "N", "N", "N", "N", "Al", "Al", "Al", "Al", "Al", "Al", "Al", "N", "N", "N", "N", "N", "N", "Ga", "N", "Ga", "Ga", "Ga", "Ga", "Ga", "Ga", "Sb", "Sb", "Sb", "Sb", "Ni", "Ni", "Ni", "Ni", "Ni", "Ni", "Ni", "Ni", "Ni", "Ni", "Ni", "Ni", "Sb", "Sb", "Sb", "Sb", "Ni", "Ni", "Ni", "Ni", "Ni", "Ni", "Ni", "Ni", "Ni", "Ni", "Ni", "Ni", "Sb", "Sb", "Sb", "Sb", "Ni", "Ni"], "cartesian_positions_angstrom": [[-5.161, 3.29, -15.127], [-4.449, -0.812, -15.059], [-5.454, -3.2, -14.705], [-6.258, 1.012, -14.687], [-2.814, 3.731, -14.069], [-1.898, -0.308, -14.042], [-4.593, 5.48, -13.866], [-3.742, 1.472, -13.855], [-6.549, -1.27, -13.605], [-2.33, 5.838, -12.763], [-1.323, 2.105, -12.74], [-5.174, 3.105, -12.617], [-3.925, -0.619, -12.561], [-7.694, 2.786, -12.445], [-4.971, -2.903, -12.352], [-6.099, 0.645, -12.307], [-3.075, 5.47, -10.619], [-1.584, 2.654, -10.573], [-3.206, -0.084, -10.53], [-6.287, -5.436, -10.499], [-4.717, 2.782, -10.504], [-6.262, 0.046, -10.461], [-4.741, -2.723, -10.442], [-1.544, 4.514, -9.927], [-3.171, 1.778, -9.928], [-1.565, -0.908, -9.896], [-4.679, 4.61, -9.881], [-6.293, -3.65, -9.819], [-6.303, 1.847, -9.808], [-4.772, -0.929, -9.75], [-3.151, 1.804, -7.946], [-1.571, 4.528, -7.94], [-1.574, -0.909, -7.922], [-4.702, 4.552, -7.913], [-6.297, -3.633, -7.869], [-6.29, 1.826, -7.864], [-4.724, -0.912, -7.832], [-3.134, 5.449, -7.333], [-1.584, 2.722, -7.332], [-4.707, 2.73, -7.329], [-3.14, -0.0, -7.317], [-6.305, 0.001, -7.306], [-0.008, 0.0, -7.306], [-4.714, -2.736, -7.301], [-4.716, -2.731, -5.416], [-6.299, -0.0, -5.42], [-3.142, 0.004, -5.429], [-4.713, 2.725, -5.437], [-0.006, -0.001, -5.421], [-1.581, 2.726, -5.439], [-3.142, 5.45, -5.439], [-6.297, -3.63, -4.76], [-1.577, 4.539, -4.757], [-4.719, -0.908, -4.762], [-6.29, 1.82, -4.761], [-1.575, -0.91, -4.757], [-3.146, 1.817, -4.758], [-4.712, 4.539, -4.759], [-6.291, -3.632, -2.798], [-1.573, 4.54, -2.798], [-4.718, -0.908, -2.798], [-6.291, 1.816, -2.798], [-1.573, -0.908, -2.798], [-3.145, 1.816, -2.798], [-4.718, 4.54, -2.798], [-4.718, -2.724, -2.226], [-6.291, 0.0, -2.226], [-3.145, 0.0, -2.226], [-4.718, 2.724, -2.226], [0.0, 0.0, -2.226], [-1.573, 2.724, -2.226], [-3.145, 5.448, -2.226], [-4.718, -2.724, -0.334], [-6.291, 0.0, -0.334], [-3.145, 0.0, -0.334], [-4.718, 2.724, -0.334], [0.0, 0.0, -0.334], [-1.573, 2.724, -0.334], [-3.145, 5.448, -0.334], [-6.291, -3.632, 0.334], [-1.573, 4.54, 0.334], [-4.718, -0.908, 0.334], [-6.291, 1.816, 0.334], [-1.573, -0.908, 0.334], [-3.145, 1.816, 0.334], [-4.718, 4.54, 0.334], [-6.291, -3.632, 2.3], [-1.573, 4.54, 2.3], [-4.718, -0.908, 2.3], [-6.291, 1.816, 2.3], [-1.573, -0.908, 2.3], [-3.145, 1.816, 2.3], [-4.718, 4.54, 2.3], [-4.718, -2.724, 2.872], [-6.291, 0.0, 2.872], [-3.145, 0.0, 2.872], [-4.718, 2.724, 2.872], [0.0, 0.0, 2.872], [-1.573, 2.724, 2.872], [-3.145, 5.448, 2.872], [-4.715, -2.726, 4.78], [-6.295, -0.001, 4.773], [-3.146, 0.0, 4.783], [-4.72, 2.727, 4.787], [-0.0, 0.002, 4.772], [-1.572, 2.727, 4.781], [-3.147, 5.446, 4.768], [-6.289, -3.634, 5.419], [-1.579, 4.547, 5.423], [-4.725, -0.908, 5.415], [-6.298, 1.813, 5.418], [-1.566, -0.915, 5.414], [-3.144, 1.819, 5.415], [-4.71, 4.548, 5.429], [-1.558, -0.921, 7.382], [-1.582, 4.552, 7.399], [-6.306, 1.806, 7.401], [-4.725, -0.911, 7.399], [-6.288, -3.631, 7.406], [-4.7, 4.549, 7.426], [-3.143, 1.82, 7.426], [-3.124, -0.03, 7.893], [-4.747, 2.724, 7.906], [-1.556, 2.755, 7.929], [-4.712, -2.726, 7.938], [-0.014, -0.003, 7.958], [-6.306, -0.012, 7.962], [-3.124, 5.468, 8.019], [-3.099, -0.023, 9.788], [-4.764, 2.694, 9.839], [-1.577, 2.76, 9.856], [-4.704, -2.725, 9.865], [-0.008, 0.013, 9.868], [-6.32, -0.054, 9.877], [-3.146, 1.802, 10.154], [-3.124, 5.5, 9.957], [-4.698, -0.892, 10.424], [-4.703, 4.535, 10.464], [-6.334, 1.767, 10.494], [-6.294, -3.621, 10.475], [-1.558, -0.84, 10.734], [-1.601, 4.526, 10.765], [-3.84, -0.461, 12.914], [-4.25, 3.842, 13.011], [-7.249, 1.146, 13.025], [-6.542, -3.179, 13.1], [-1.787, 4.248, 13.245], [-1.425, -0.093, 13.283], [-4.911, 1.562, 14.059], [-4.234, -2.644, 14.166], [-5.917, -0.796, 14.455], [-6.795, 3.246, 14.458], [-2.428, 2.035, 14.578], [-3.272, 5.907, 14.634], [-3.469, -0.354, 15.338], [-4.391, 3.697, 15.444], [-6.303, -3.001, 15.746], [-7.08, 1.063, 15.696], [-1.046, 0.123, 16.006], [-1.838, 4.19, 16.028], [-3.842, -2.523, 16.65], [-4.623, 1.517, 16.623], [-6.494, 3.301, 16.968], [-5.703, -0.781, 16.957], [-2.108, 2.028, 17.443], [-2.899, 6.118, 17.34], [-3.893, 3.797, 17.879], [-3.113, -0.276, 17.85], [-5.943, -2.943, 18.245], [-6.73, 1.136, 18.236], [-0.684, 0.21, 18.578], [-1.465, 4.247, 18.587], [-3.344, -2.45, 19.19], [-4.118, 1.641, 19.214], [-5.987, 3.378, 19.479], [-5.203, -0.67, 19.477], [-2.507, 6.196, 19.853], [-1.698, 2.097, 20.04], [-3.525, 3.889, 20.382], [-2.744, -0.23, 20.385]]}, "structure_relaxed_in_r2scan": {"lattice_angstrom": [[-1.573, 8.172, 0.0], [-6.291, -5.448, 0.0], [-1.755, 2.011, 35.804]], "species": ["Ni", "Ni", "Ni", "Ni", "Ni", "Ni", "Ni", "Ni", "Ni", "Sb", "Sb", "Sb", "Sb", "Ni", "Ni", "Ni", "N", "N", "N", "N", "N", "N", "N", "Ga", "Ga", "Ga", "Ga", "Ga", "Ga", "Ga", "N", "N", "N", "N", "N", "N", "N", "Al", "Al", "Al", "Al", "Al", "Al", "Al", "N", "N", "N", "N", "N", "N", "N", "Ga", "Ga", "Ga", "Ga", "Ga", "Ga", "Ga", "N", "N", "N", "N", "N", "N", "N", "Al", "Al", "Al", "Al", "Al", "Al", "Al", "N", "N", "N", "N", "N", "N", "N", "Ga", "Ga", "Ga", "Ga", "Ga", "Ga", "Ga", "N", "N", "N", "N", "N", "N", "N", "Al", "Al", "Al", "Al", "Al", "Al", "Al", "N", "N", "N", "N", "N", "N", "N", "Ga", "Ga", "Ga", "Ga", "Ga", "Ga", "Ga", "N", "N", "N", "N", "N", "N", "N", "Al", "Al", "Al", "Al", "Al", "Al", "Al", "N", "N", "N", "N", "N", "N", "Ga", "N", "Ga", "Ga", "Ga", "Ga", "Ga", "Ga", "Sb", "Sb", "Sb", "Sb", "Ni", "Ni", "Ni", "Ni", "Ni", "Ni", "Ni", "Ni", "Ni", "Ni", "Ni", "Ni", "Sb", "Sb", "Sb", "Sb", "Ni", "Ni", "Ni", "Ni", "Ni", "Ni", "Ni", "Ni", "Ni", "Ni", "Ni", "Ni", "Sb", "Sb", "Sb", "Sb", "Ni", "Ni"], "cartesian_positions_angstrom": [[-5.202, 3.31, -15.113], [-4.506, -0.801, -15.025], [-5.468, -3.186, -14.687], [-6.309, 1.029, -14.664], [-2.882, 3.736, -14.009], [-1.883, -0.289, -14.018], [-4.608, 5.511, -13.847], [-3.759, 1.467, -13.806], [-6.608, -1.272, -13.576], [-2.334, 5.846, -12.759], [-1.339, 2.091, -12.732], [-5.185, 3.109, -12.6], [-3.911, -0.621, -12.534], [-7.709, 2.765, -12.421], [-4.974, -2.888, -12.348], [-6.08, 0.632, -12.296], [-3.068, 5.473, -10.602], [-1.585, 2.645, -10.56], [-3.205, -0.087, -10.503], [-6.282, -5.44, -10.468], [-4.721, 2.791, -10.484], [-6.257, 0.04, -10.438], [-4.739, -2.724, -10.416], [-1.54, 4.51, -9.934], [-3.177, 1.779, -9.931], [-1.559, -0.908, -9.888], [-4.677, 4.617, -9.881], [-6.289, -3.653, -9.819], [-6.302, 1.844, -9.808], [-4.772, -0.935, -9.74], [-3.152, 1.803, -7.935], [-1.569, 4.527, -7.931], [-1.572, -0.909, -7.904], [-4.7, 4.554, -7.9], [-6.298, -3.633, -7.858], [-6.288, 1.828, -7.852], [-4.724, -0.912, -7.816], [-3.132, 5.448, -7.331], [-1.584, 2.721, -7.332], [-4.706, 2.731, -7.329], [-3.14, 0.0, -7.315], [-6.303, 0.002, -7.308], [-0.006, 0.001, -7.306], [-4.713, -2.736, -7.3], [-4.714, -2.732, -5.409], [-6.298, -0.001, -5.414], [-3.141, 0.003, -5.42], [-4.711, 2.725, -5.428], [-0.003, -0.001, -5.413], [-1.579, 2.726, -5.431], [-3.14, 5.449, -5.431], [-6.296, -3.631, -4.764], [-1.575, 4.538, -4.76], [-4.718, -0.908, -4.767], [-6.288, 1.819, -4.766], [-1.573, -0.91, -4.761], [-3.144, 1.817, -4.761], [-4.711, 4.538, -4.763], [-6.291, -3.632, -2.798], [-1.573, 4.54, -2.798], [-4.718, -0.908, -2.798], [-6.291, 1.816, -2.798], [-1.573, -0.908, -2.798], [-3.145, 1.816, -2.798], [-4.718, 4.54, -2.798], [-4.718, -2.724, -2.226], [-6.291, 0.0, -2.226], [-3.145, 0.0, -2.226], [-4.718, 2.724, -2.226], [0.0, 0.0, -2.226], [-1.573, 2.724, -2.226], [-3.145, 5.448, -2.226], [-4.718, -2.724, -0.334], [-6.291, 0.0, -0.334], [-3.145, 0.0, -0.334], [-4.718, 2.724, -0.334], [0.0, 0.0, -0.334], [-1.573, 2.724, -0.334], [-3.145, 5.448, -0.334], [-6.291, -3.632, 0.334], [-1.573, 4.54, 0.334], [-4.718, -0.908, 0.334], [-6.291, 1.816, 0.334], [-1.573, -0.908, 0.334], [-3.145, 1.816, 0.334], [-4.718, 4.54, 0.334], [-6.291, -3.632, 2.3], [-1.573, 4.54, 2.3], [-4.718, -0.908, 2.3], [-6.291, 1.816, 2.3], [-1.573, -0.908, 2.3], [-3.145, 1.816, 2.3], [-4.718, 4.54, 2.3], [-4.718, -2.724, 2.872], [-6.291, 0.0, 2.872], [-3.145, 0.0, 2.872], [-4.718, 2.724, 2.872], [0.0, 0.0, 2.872], [-1.573, 2.724, 2.872], [-3.145, 5.448, 2.872], [-4.716, -2.726, 4.773], [-6.296, 0.0, 4.768], [-3.146, 0.001, 4.774], [-4.722, 2.727, 4.777], [-0.001, 0.003, 4.767], [-1.573, 2.728, 4.773], [-3.148, 5.447, 4.764], [-6.292, -3.632, 5.425], [-1.58, 4.547, 5.43], [-4.726, -0.908, 5.419], [-6.299, 1.814, 5.424], [-1.568, -0.914, 5.419], [-3.146, 1.82, 5.419], [-4.712, 4.547, 5.434], [-1.564, -0.916, 7.376], [-1.587, 4.553, 7.394], [-6.31, 1.809, 7.392], [-4.726, -0.908, 7.386], [-6.294, -3.626, 7.396], [-4.707, 4.548, 7.413], [-3.149, 1.825, 7.397], [-3.13, -0.015, 7.908], [-4.747, 2.723, 7.929], [-1.569, 2.751, 7.948], [-4.716, -2.723, 7.953], [-0.016, 0.002, 7.974], [-6.307, -0.011, 7.972], [-3.134, 5.47, 8.029], [-3.11, -0.007, 9.785], [-4.77, 2.696, 9.842], [-1.588, 2.754, 9.858], [-4.704, -2.722, 9.858], [-0.011, 0.021, 9.868], [-6.319, -0.053, 9.87], [-3.158, 1.807, 10.258], [-3.138, 5.503, 9.951], [-4.697, -0.89, 10.454], [-4.713, 4.536, 10.51], [-6.345, 1.765, 10.528], [-6.294, -3.612, 10.508], [-1.569, -0.827, 10.744], [-1.608, 4.53, 10.744], [-3.83, -0.47, 12.92], [-4.223, 3.836, 13.021], [-7.199, 1.145, 13.056], [-6.513, -3.177, 13.115], [-1.769, 4.258, 13.206], [-1.403, -0.119, 13.235], [-4.885, 1.562, 14.038], [-4.203, -2.651, 14.164], [-5.916, -0.807, 14.441], [-6.794, 3.245, 14.46], [-2.421, 2.034, 14.498], [-3.262, 5.905, 14.614], [-3.456, -0.338, 15.344], [-4.402, 3.689, 15.452], [-6.323, -2.998, 15.733], [-7.1, 1.048, 15.702], [-1.049, 0.119, 15.973], [-1.858, 4.176, 15.993], [-3.834, -2.522, 16.651], [-4.623, 1.514, 16.62], [-6.49, 3.297, 16.949], [-5.685, -0.789, 16.921], [-2.14, 2.012, 17.408], [-2.907, 6.113, 17.316], [-3.876, 3.789, 17.882], [-3.104, -0.283, 17.855], [-5.954, -2.946, 18.21], [-6.738, 1.13, 18.201], [-0.678, 0.211, 18.545], [-1.46, 4.241, 18.546], [-3.33, -2.457, 19.186], [-4.118, 1.643, 19.233], [-5.984, 3.367, 19.464], [-5.2, -0.671, 19.446], [-2.481, 6.193, 19.825], [-1.678, 2.094, 20.004], [-3.483, 3.897, 20.372], [-2.707, -0.239, 20.355]]}}, {"contact_face": "(101)", "contact_strains_percent": [3.4, 1.9], "area_angstrom2": 34.3, "formula": "Al16Ga20N36Ni25Sb10", "electron_barrier_eV": 0.97, "hole_barrier_eV": 3.22, "interface_energy_J_per_m2": 1.52, "rough_electron_barrier_at_the_opposite_face_eV": 2.23, "k_mesh": [6, 4, 1], "largest_force_eV_per_angstrom": 0.075, "relaxation_settled": true, "thickest_mixed_layer_angstrom": 0.0, "contact_atoms": 35, "contact_atoms_over_3.6_angstrom_from_the_semiconductors": 28, "structure_from_the_learned_potential": {"lattice_angstrom": [[0.0, 5.448, 0.0], [-6.291, 0.0, 0.0], [1.499, 1.707, 37.581]], "species": ["Ni", "Sb", "Ni", "Ni", "Ni", "Ni", "Sb", "Sb", "Ni", "Ni", "N", "N", "N", "N", "Ga", "Ga", "Ga", "Ga", "N", "N", "N", "N", "Al", "Al", "Al", "Al", "N", "N", "N", "N", "Ga", "Ga", "Ga", "Ga", "N", "N", "N", "N", "Al", "Al", "Al", "Al", "N", "N", "N", "N", "Ga", "Ga", "Ga", "Ga", "N", "N", "N", "N", "Al", "Al", "Al", "Al", "N", "N", "N", "N", "Ga", "Ga", "Ga", "Ga", "N", "N", "N", "N", "Al", "Al", "Al", "Al", "N", "N", "N", "N", "Ga", "Ga", "Ga", "Ga", "Sb", "Sb", "Ni", "Ni", "Ni", "Ni", "Ni", "Sb", "Ni", "Sb", "Ni", "Ni", "Ni", "Ni", "Ni", "Ni", "Sb", "Sb", "Ni", "Ni", "Ni", "Ni", "Ni", "Ni", "Sb"], "cartesian_positions_angstrom": [[-2.29, 0.019, -15.477], [-2.273, 2.739, -15.38], [-0.388, 1.34, -14.384], [-0.394, 4.149, -14.378], [-3.941, 4.114, -14.009], [-3.951, 1.366, -14.009], [-2.381, 0.019, -12.624], [-5.403, 2.747, -12.57], [-1.638, 2.737, -12.531], [-6.211, 0.032, -12.38], [-1.611, 2.729, -10.55], [-3.07, 5.443, -10.53], [-4.796, 2.723, -10.51], [-6.256, 0.004, -10.459], [-3.166, 1.828, -9.911], [-4.678, 4.561, -9.886], [-1.521, 4.506, -9.819], [-0.076, 1.799, -9.81], [-3.158, 1.817, -7.929], [-4.7, 4.539, -7.914], [-1.565, 4.534, -7.872], [-0.013, 1.818, -7.868], [-3.141, 0.005, -7.324], [-4.72, 2.726, -7.324], [-6.279, 5.442, -7.313], [-1.589, 2.72, -7.304], [-3.145, 5.452, -5.432], [-4.719, 2.726, -5.432], [0.004, -0.002, -5.424], [-1.581, 2.722, -5.419], [-4.715, 4.54, -4.758], [-6.292, 1.817, -4.76], [-1.573, 4.542, -4.76], [-3.151, 1.816, -4.755], [-4.718, 4.54, -2.798], [-6.291, 1.816, -2.798], [-1.573, 4.54, -2.798], [-3.145, 1.816, -2.798], [-3.145, 5.448, -2.226], [-4.718, 2.724, -2.226], [0.0, 0.0, -2.226], [-1.573, 2.724, -2.226], [-3.145, 5.448, -0.334], [-4.718, 2.724, -0.334], [0.0, 0.0, -0.334], [-1.573, 2.724, -0.334], [-4.718, 4.54, 0.334], [-6.291, 1.816, 0.334], [-1.573, 4.54, 0.334], [-3.145, 1.816, 0.334], [-4.718, 4.54, 2.3], [-6.291, 1.816, 2.3], [-1.573, 4.54, 2.3], [-3.145, 1.816, 2.3], [-3.145, 5.448, 2.872], [-4.718, 2.724, 2.872], [0.0, 0.0, 2.872], [-1.573, 2.724, 2.872], [-3.143, 5.446, 4.777], [-4.724, 2.724, 4.772], [-0.003, 0.002, 4.783], [-1.572, 2.728, 4.778], [-4.717, 4.538, 5.412], [-6.293, 1.82, 5.423], [-1.573, 4.539, 5.426], [-3.149, 1.82, 5.405], [-3.154, 1.822, 7.37], [-4.71, 4.539, 7.393], [-6.294, 1.816, 7.416], [-1.57, 4.537, 7.444], [-6.266, -0.001, 7.927], [-3.159, 0.029, 7.929], [-1.597, 2.697, 7.948], [-4.707, 2.725, 7.957], [-3.146, 0.053, 9.839], [-4.712, 2.722, 9.856], [-6.258, 5.433, 9.88], [-1.626, 2.698, 9.884], [-1.588, 4.541, 10.218], [-0.003, 1.833, 10.452], [-4.667, 4.523, 10.511], [-3.192, 1.817, 10.791], [-0.107, 1.742, 13.055], [-3.713, 4.433, 13.085], [-3.632, 1.718, 13.177], [-1.776, 0.322, 14.278], [-1.784, 3.12, 14.303], [-5.24, 0.325, 14.733], [-5.236, 3.133, 14.738], [-3.354, 1.721, 15.829], [-3.374, 4.455, 15.815], [-0.613, 4.452, 16.159], [-0.592, 1.725, 16.131], [-4.962, 0.365, 17.3], [-4.961, 3.085, 17.3], [-2.256, 3.09, 17.674], [-2.255, 0.362, 17.679], [-0.346, 4.449, 18.766], [-0.344, 1.725, 18.776], [-3.844, 4.449, 19.15], [-3.837, 1.725, 19.156], [-1.907, 0.341, 20.287], [-1.91, 3.108, 20.287], [-5.54, 3.102, 20.632], [-5.541, 0.35, 20.635], [-3.611, 4.454, 21.745], [-3.6, 1.723, 21.724]]}, "structure_relaxed_in_r2scan": {"lattice_angstrom": [[0.0, 5.448, 0.0], [-6.291, 0.0, 0.0], [1.483, 1.691, 37.485]], "species": ["Ni", "Sb", "Ni", "Ni", "Ni", "Ni", "Sb", "Sb", "Ni", "Ni", "N", "N", "N", "N", "Ga", "Ga", "Ga", "Ga", "N", "N", "N", "N", "Al", "Al", "Al", "Al", "N", "N", "N", "N", "Ga", "Ga", "Ga", "Ga", "N", "N", "N", "N", "Al", "Al", "Al", "Al", "N", "N", "N", "N", "Ga", "Ga", "Ga", "Ga", "N", "N", "N", "N", "Al", "Al", "Al", "Al", "N", "N", "N", "N", "Ga", "Ga", "Ga", "Ga", "N", "N", "N", "N", "Al", "Al", "Al", "Al", "N", "N", "N", "N", "Ga", "Ga", "Ga", "Ga", "Sb", "Sb", "Ni", "Ni", "Ni", "Ni", "Ni", "Sb", "Ni", "Sb", "Ni", "Ni", "Ni", "Ni", "Ni", "Ni", "Sb", "Sb", "Ni", "Ni", "Ni", "Ni", "Ni", "Ni", "Sb"], "cartesian_positions_angstrom": [[-2.279, 0.043, -15.452], [-2.294, 2.755, -15.341], [-0.384, 1.358, -14.37], [-0.404, 4.16, -14.381], [-3.94, 4.142, -13.954], [-3.957, 1.39, -13.948], [-2.369, 0.048, -12.605], [-5.42, 2.779, -12.551], [-1.665, 2.739, -12.543], [-6.193, 0.014, -12.384], [-1.612, 2.73, -10.532], [-3.058, 5.447, -10.508], [-4.804, 2.726, -10.49], [-6.252, 0.003, -10.44], [-3.168, 1.832, -9.914], [-4.674, 4.567, -9.889], [-1.512, 4.504, -9.817], [-0.082, 1.794, -9.811], [-3.16, 1.817, -7.918], [-4.698, 4.539, -7.904], [-1.563, 4.532, -7.861], [-0.016, 1.817, -7.859], [-3.139, 0.004, -7.326], [-4.721, 2.727, -7.327], [-6.277, 5.442, -7.317], [-1.59, 2.72, -7.306], [-3.143, 5.452, -5.425], [-4.719, 2.726, -5.426], [0.006, -0.002, -5.419], [-1.58, 2.722, -5.413], [-4.713, 4.54, -4.764], [-6.292, 1.816, -4.766], [-1.571, 4.542, -4.766], [-3.151, 1.816, -4.76], [-4.718, 4.54, -2.798], [-6.291, 1.816, -2.798], [-1.573, 4.54, -2.798], [-3.145, 1.816, -2.798], [-3.145, 5.448, -2.226], [-4.718, 2.724, -2.226], [0.0, 0.0, -2.226], [-1.573, 2.724, -2.226], [-3.145, 5.448, -0.334], [-4.718, 2.724, -0.334], [0.0, 0.0, -0.334], [-1.573, 2.724, -0.334], [-4.718, 4.54, 0.334], [-6.291, 1.816, 0.334], [-1.573, 4.54, 0.334], [-3.145, 1.816, 0.334], [-4.718, 4.54, 2.3], [-6.291, 1.816, 2.3], [-1.573, 4.54, 2.3], [-3.145, 1.816, 2.3], [-3.145, 5.448, 2.872], [-4.718, 2.724, 2.872], [0.0, 0.0, 2.872], [-1.573, 2.724, 2.872], [-3.14, 5.444, 4.773], [-4.722, 2.722, 4.77], [0.0, -0.001, 4.777], [-1.569, 2.725, 4.774], [-4.715, 4.537, 5.423], [-6.291, 1.815, 5.434], [-1.569, 4.537, 5.435], [-3.146, 1.817, 5.415], [-3.149, 1.815, 7.37], [-4.707, 4.535, 7.39], [-6.292, 1.808, 7.412], [-1.566, 4.532, 7.424], [-6.265, -0.01, 7.958], [-3.151, 0.02, 7.952], [-1.593, 2.697, 7.972], [-4.705, 2.72, 7.975], [-3.136, 0.041, 9.843], [-4.708, 2.715, 9.855], [-6.252, 5.425, 9.89], [-1.621, 2.694, 9.888], [-1.581, 4.534, 10.291], [0.002, 1.83, 10.489], [-4.656, 4.512, 10.554], [-3.193, 1.806, 10.793], [-0.112, 1.751, 13.064], [-3.757, 4.442, 13.093], [-3.644, 1.725, 13.175], [-1.786, 0.303, 14.198], [-1.796, 3.147, 14.24], [-5.243, 0.328, 14.713], [-5.236, 3.136, 14.727], [-3.345, 1.724, 15.805], [-3.36, 4.463, 15.814], [-0.631, 4.458, 16.117], [-0.62, 1.724, 16.058], [-4.994, 0.365, 17.253], [-4.989, 3.094, 17.252], [-2.23, 3.093, 17.647], [-2.228, 0.368, 17.655], [-0.366, 4.452, 18.772], [-0.324, 1.731, 18.726], [-3.863, 4.454, 19.092], [-3.814, 1.729, 19.084], [-1.919, 0.35, 20.223], [-1.924, 3.11, 20.218], [-5.524, 3.094, 20.586], [-5.529, 0.364, 20.584], [-3.632, 4.456, 21.684], [-3.581, 1.727, 21.668]]}}, {"contact_face": "(001)", "contact_strains_percent": [3.4, -1.2], "area_angstrom2": 68.5, "formula": "Al32Ga40N72Ni44Sb18", "electron_barrier_eV": 1.3, "hole_barrier_eV": 2.88, "interface_energy_J_per_m2": 1.66, "rough_electron_barrier_at_the_opposite_face_eV": 2.62, "k_mesh": [6, 2, 1], "largest_force_eV_per_angstrom": 0.125, "relaxation_settled": true, "thickest_mixed_layer_angstrom": 0.0, "contact_atoms": 62, "contact_atoms_over_3.6_angstrom_from_the_semiconductors": 47, "structure_from_the_learned_potential": {"lattice_angstrom": [[0.0, 5.448, 0.0], [-12.582, 0.0, 0.0], [-6.112, 2.485, 36.207]], "species": ["Ni", "Ni", "Ni", "Ni", "Ni", "Ni", "Ni", "Ni", "Sb", "Sb", "Sb", "Ni", "Sb", "Sb", "Sb", "Ni", "Ni", "Ni", "Ni", "Ni", "Ni", "N", "N", "N", "N", "N", "N", "N", "N", "Ga", "Ga", "Ga", "Ga", "Ga", "Ga", "Ga", "Ga", "N", "N", "N", "N", "N", "N", "N", "N", "Al", "Al", "Al", "Al", "Al", "Al", "Al", "Al", "N", "N", "N", "N", "N", "N", "N", "N", "Ga", "Ga", "Ga", "Ga", "Ga", "Ga", "Ga", "Ga", "N", "N", "N", "N", "N", "N", "N", "N", "Al", "Al", "Al", "Al", "Al", "Al", "Al", "Al", "N", "N", "N", "N", "N", "N", "N", "N", "Ga", "Ga", "Ga", "Ga", "Ga", "Ga", "Ga", "Ga", "N", "N", "N", "N", "N", "N", "N", "N", "Al", "Al", "Al", "Al", "Al", "Al", "Al", "Al", "N", "N", "N", "N", "N", "N", "N", "N", "Ga", "Ga", "Ga", "Ga", "Ga", "Ga", "Ga", "Ga", "N", "N", "N", "N", "N", "N", "N", "N", "Al", "Al", "Al", "Al", "Al", "Al", "Al", "Al", "N", "N", "N", "N", "N", "N", "N", "Ga", "N", "Ga", "Ga", "Ga", "Ga", "Ga", "Ga", "Ga", "Ni", "Sb", "Sb", "Ni", "Sb", "Sb", "Sb", "Ni", "Sb", "Ni", "Ni", "Ni", "Ni", "Ni", "Ni", "Ni", "Ni", "Ni", "Ni", "Ni", "Ni", "Ni", "Ni", "Ni", "Ni", "Ni", "Sb", "Sb", "Sb", "Sb", "Sb", "Sb", "Ni", "Ni", "Ni", "Ni", "Ni", "Ni", "Ni", "Ni", "Ni"], "cartesian_positions_angstrom": [[-11.008, 3.036, -15.124], [-11.009, 0.44, -15.058], [-6.822, 0.426, -14.968], [-2.621, 0.432, -14.959], [-6.812, 3.165, -14.963], [-2.631, 3.167, -14.953], [-0.555, 4.472, -14.496], [-8.883, 4.468, -14.497], [-4.722, 1.795, -14.462], [-0.528, 1.763, -14.414], [-8.909, 1.759, -14.418], [-4.72, 4.594, -14.348], [-11.011, 4.382, -13.016], [-6.651, 4.757, -12.662], [-2.786, 4.76, -12.66], [-4.719, 3.118, -12.378], [-11.008, 2.074, -12.343], [-8.398, 3.069, -12.355], [-1.036, 3.072, -12.351], [-0.339, 0.27, -12.305], [-9.1, 0.266, -12.307], [-4.718, 2.714, -10.551], [-6.307, 5.412, -10.561], [-3.13, 5.412, -10.56], [-1.528, 2.749, -10.512], [-7.909, 2.749, -10.514], [-11.009, 2.692, -10.5], [-0.021, 0.027, -10.431], [-9.415, 0.027, -10.433], [-6.319, 1.816, -9.972], [-3.117, 1.816, -9.971], [-4.718, 4.534, -9.876], [-11.009, 4.541, -9.863], [-9.438, 1.83, -9.812], [0.003, 1.831, -9.811], [-7.878, 4.532, -9.793], [-1.558, 4.534, -9.792], [-3.141, 1.808, -7.957], [-6.295, 1.808, -7.958], [-4.718, 4.544, -7.921], [-11.009, 4.535, -7.888], [-7.857, 4.538, -7.857], [-1.579, 4.539, -7.856], [-9.438, 1.821, -7.853], [0.001, 1.821, -7.852], [-4.718, 2.712, -7.37], [-3.152, 0.01, -7.326], [-6.285, 0.01, -7.327], [-7.851, 2.714, -7.314], [-1.585, 2.714, -7.314], [0.004, 5.448, -7.303], [-9.44, 5.448, -7.304], [-11.009, 2.728, -7.292], [-9.437, -0.002, -5.415], [-11.01, 2.726, -5.406], [-6.286, 5.452, -5.434], [-7.855, 2.721, -5.423], [-3.152, 5.452, -5.434], [-4.719, 2.723, -5.461], [-0.001, -0.002, -5.414], [-1.584, 2.721, -5.422], [-11.01, 4.542, -4.75], [-12.587, 1.817, -4.757], [-7.859, 4.541, -4.762], [-9.432, 1.817, -4.757], [-4.719, 4.535, -4.768], [-6.283, 1.817, -4.762], [-1.579, 4.541, -4.762], [-3.155, 1.817, -4.762], [-11.009, 4.54, -2.798], [-12.582, 1.816, -2.798], [-7.864, 4.54, -2.798], [-9.436, 1.816, -2.798], [-4.718, 4.54, -2.798], [-6.291, 1.816, -2.798], [-1.573, 4.54, -2.798], [-3.145, 1.816, -2.798], [-9.436, 0.0, -2.226], [-11.009, 2.724, -2.226], [-6.291, 5.448, -2.226], [-7.864, 2.724, -2.226], [-3.145, 5.448, -2.226], [-4.718, 2.724, -2.226], [0.0, 0.0, -2.226], [-1.573, 2.724, -2.226], [-9.436, 0.0, -0.334], [-11.009, 2.724, -0.334], [-6.291, 5.448, -0.334], [-7.864, 2.724, -0.334], [-3.145, 5.448, -0.334], [-4.718, 2.724, -0.334], [0.0, 0.0, -0.334], [-1.573, 2.724, -0.334], [-11.009, 4.54, 0.334], [-12.582, 1.816, 0.334], [-7.864, 4.54, 0.334], [-9.436, 1.816, 0.334], [-4.718, 4.54, 0.334], [-6.291, 1.816, 0.334], [-1.573, 4.54, 0.334], [-3.145, 1.816, 0.334], [-11.009, 4.54, 2.3], [-12.582, 1.816, 2.3], [-7.864, 4.54, 2.3], [-9.436, 1.816, 2.3], [-4.718, 4.54, 2.3], [-6.291, 1.816, 2.3], [-1.573, 4.54, 2.3], [-3.145, 1.816, 2.3], [-9.436, 0.0, 2.872], [-11.009, 2.724, 2.872], [-6.291, 5.448, 2.872], [-7.864, 2.724, 2.872], [-3.145, 5.448, 2.872], [-4.718, 2.724, 2.872], [0.0, 0.0, 2.872], [-1.573, 2.724, 2.872], [-9.439, 0.001, 4.789], [-11.012, 2.72, 4.8], [-6.294, 5.444, 4.765], [-7.875, 2.726, 4.776], [-3.14, 5.448, 4.769], [-4.717, 2.727, 4.768], [-0.003, 0.001, 4.791], [-1.567, 2.728, 4.783], [-11.011, 4.544, 5.416], [-12.591, 1.815, 5.428], [-7.856, 4.54, 5.417], [-9.431, 1.815, 5.426], [-4.716, 4.547, 5.408], [-6.292, 1.814, 5.393], [-1.582, 4.542, 5.428], [-3.147, 1.815, 5.405], [-6.294, 1.813, 7.347], [-11.011, 4.539, 7.42], [-7.853, 4.539, 7.404], [-3.146, 1.817, 7.373], [-1.581, 4.542, 7.429], [-4.709, 4.554, 7.374], [-9.43, 1.809, 7.461], [-0.012, 1.81, 7.464], [-11.013, 2.729, 7.923], [-9.42, 5.418, 7.938], [-7.813, 2.727, 7.94], [-6.268, 0.021, 7.941], [-1.618, 2.728, 7.954], [-0.01, 5.424, 7.955], [-3.164, 0.025, 7.964], [-4.73, 2.726, 7.885], [-6.254, 0.025, 9.832], [-7.821, 2.727, 9.87], [-3.168, 0.052, 9.888], [-11.013, 2.718, 9.896], [-1.623, 2.728, 9.901], [-9.42, 5.412, 9.902], [0.0, 5.417, 9.923], [-9.387, 1.811, 10.238], [-4.77, 2.714, 9.735], [-0.046, 1.816, 10.294], [-4.721, 4.483, 10.477], [-7.781, 4.548, 10.499], [-1.631, 4.563, 10.538], [-3.276, 1.867, 10.644], [-10.995, 4.535, 10.589], [-6.226, 1.796, 10.711], [-4.557, 2.953, 12.476], [-6.73, 4.334, 12.994], [-2.439, 4.198, 13.048], [-6.572, 1.595, 13.085], [-10.819, 4.288, 13.206], [-0.353, 1.52, 14.394], [-8.746, 1.54, 14.501], [-4.551, 4.326, 14.612], [-4.499, 1.49, 14.581], [-0.348, 4.221, 14.602], [-8.757, 4.242, 14.655], [-2.403, 0.171, 15.17], [-10.856, 2.825, 15.214], [-2.424, 2.859, 15.195], [-6.667, 0.187, 15.229], [-10.85, 0.242, 15.226], [-6.633, 2.932, 15.231], [-4.534, 0.165, 16.776], [-8.746, 0.211, 16.782], [-0.346, 0.203, 16.737], [-4.533, 2.876, 16.735], [-8.749, 2.853, 16.781], [-0.34, 2.838, 16.746], [-2.434, 1.524, 17.33], [-6.636, 1.542, 17.348], [-10.842, 1.533, 17.362], [-2.417, 4.245, 17.356], [-6.658, 4.259, 17.377], [-10.838, 4.256, 17.383], [-4.538, 1.532, 18.984], [-8.738, 1.534, 19.046], [-0.35, 1.527, 19.029], [-4.539, 4.224, 18.95], [-8.757, 4.259, 19.044], [-0.328, 4.254, 19.027], [-2.435, 0.153, 19.583], [-6.65, 0.159, 19.591], [-10.835, 0.2, 19.628], [-2.428, 2.889, 19.602], [-6.656, 2.893, 19.609], [-10.837, 2.88, 19.615]]}, "structure_relaxed_in_r2scan": {"lattice_angstrom": [[0.0, 5.448, 0.0], [-12.582, 0.0, 0.0], [-6.11, 2.472, 36.051]], "species": ["Ni", "Ni", "Ni", "Ni", "Ni", "Ni", "Ni", "Ni", "Sb", "Sb", "Sb", "Ni", "Sb", "Sb", "Sb", "Ni", "Ni", "Ni", "Ni", "Ni", "Ni", "N", "N", "N", "N", "N", "N", "N", "N", "Ga", "Ga", "Ga", "Ga", "Ga", "Ga", "Ga", "Ga", "N", "N", "N", "N", "N", "N", "N", "N", "Al", "Al", "Al", "Al", "Al", "Al", "Al", "Al", "N", "N", "N", "N", "N", "N", "N", "N", "Ga", "Ga", "Ga", "Ga", "Ga", "Ga", "Ga", "Ga", "N", "N", "N", "N", "N", "N", "N", "N", "Al", "Al", "Al", "Al", "Al", "Al", "Al", "Al", "N", "N", "N", "N", "N", "N", "N", "N", "Ga", "Ga", "Ga", "Ga", "Ga", "Ga", "Ga", "Ga", "N", "N", "N", "N", "N", "N", "N", "N", "Al", "Al", "Al", "Al", "Al", "Al", "Al", "Al", "N", "N", "N", "N", "N", "N", "N", "N", "Ga", "Ga", "Ga", "Ga", "Ga", "Ga", "Ga", "Ga", "N", "N", "N", "N", "N", "N", "N", "N", "Al", "Al", "Al", "Al", "Al", "Al", "Al", "Al", "N", "N", "N", "N", "N", "N", "N", "Ga", "N", "Ga", "Ga", "Ga", "Ga", "Ga", "Ga", "Ga", "Ni", "Sb", "Sb", "Ni", "Sb", "Sb", "Sb", "Ni", "Sb", "Ni", "Ni", "Ni", "Ni", "Ni", "Ni", "Ni", "Ni", "Ni", "Ni", "Ni", "Ni", "Ni", "Ni", "Ni", "Ni", "Ni", "Sb", "Sb", "Sb", "Sb", "Sb", "Sb", "Ni", "Ni", "Ni", "Ni", "Ni", "Ni", "Ni", "Ni", "Ni"], "cartesian_positions_angstrom": [[-10.98, 3.058, -15.102], [-10.977, 0.497, -15.012], [-6.797, 0.438, -14.95], [-2.586, 0.454, -14.904], [-6.777, 3.197, -14.975], [-2.607, 3.187, -14.925], [-0.521, 4.489, -14.478], [-8.861, 4.489, -14.494], [-4.701, 1.804, -14.46], [-0.497, 1.795, -14.36], [-8.87, 1.797, -14.396], [-4.702, 4.614, -14.362], [-10.976, 4.424, -13.022], [-6.652, 4.73, -12.661], [-2.789, 4.741, -12.638], [-4.717, 3.131, -12.384], [-11.02, 2.117, -12.347], [-8.425, 3.058, -12.314], [-1.028, 3.064, -12.314], [-0.344, 0.269, -12.289], [-9.076, 0.32, -12.29], [-4.719, 2.719, -10.537], [-6.31, 5.415, -10.553], [-3.129, 5.416, -10.543], [-1.533, 2.75, -10.472], [-7.907, 2.748, -10.476], [-11.011, 2.7, -10.476], [-0.019, 0.022, -10.41], [-9.419, 0.023, -10.416], [-6.315, 1.819, -9.977], [-3.124, 1.821, -9.972], [-4.722, 4.534, -9.884], [-11.01, 4.539, -9.859], [-9.444, 1.829, -9.815], [0.003, 1.828, -9.815], [-7.879, 4.537, -9.793], [-1.558, 4.536, -9.785], [-3.143, 1.81, -7.943], [-6.295, 1.809, -7.946], [-4.719, 4.544, -7.914], [-11.009, 4.536, -7.875], [-7.857, 4.541, -7.846], [-1.58, 4.541, -7.841], [-9.439, 1.821, -7.84], [0.002, 1.821, -7.839], [-4.719, 2.714, -7.372], [-3.154, 0.012, -7.328], [-6.284, 0.012, -7.33], [-7.852, 2.714, -7.319], [-1.585, 2.714, -7.317], [0.004, 5.45, -7.303], [-9.44, 5.45, -7.304], [-11.009, 2.728, -7.293], [-9.436, -0.002, -5.407], [-11.009, 2.726, -5.398], [-6.285, 5.452, -5.427], [-7.854, 2.721, -5.417], [-3.152, 5.452, -5.426], [-4.719, 2.724, -5.452], [-0.0, -0.002, -5.406], [-1.582, 2.721, -5.415], [-11.009, 4.541, -4.756], [-12.586, 1.817, -4.763], [-7.858, 4.54, -4.769], [-9.431, 1.817, -4.764], [-4.719, 4.536, -4.774], [-6.283, 1.817, -4.768], [-1.579, 4.54, -4.769], [-3.154, 1.817, -4.768], [-11.009, 4.54, -2.798], [-12.582, 1.816, -2.798], [-7.864, 4.54, -2.798], [-9.436, 1.816, -2.798], [-4.718, 4.54, -2.798], [-6.291, 1.816, -2.798], [-1.573, 4.54, -2.798], [-3.145, 1.816, -2.798], [-9.436, 0.0, -2.226], [-11.009, 2.724, -2.226], [-6.291, 5.448, -2.226], [-7.864, 2.724, -2.226], [-3.145, 5.448, -2.226], [-4.718, 2.724, -2.226], [0.0, 0.0, -2.226], [-1.573, 2.724, -2.226], [-9.436, 0.0, -0.334], [-11.009, 2.724, -0.334], [-6.291, 5.448, -0.334], [-7.864, 2.724, -0.334], [-3.145, 5.448, -0.334], [-4.718, 2.724, -0.334], [0.0, 0.0, -0.334], [-1.573, 2.724, -0.334], [-11.009, 4.54, 0.334], [-12.582, 1.816, 0.334], [-7.864, 4.54, 0.334], [-9.436, 1.816, 0.334], [-4.718, 4.54, 0.334], [-6.291, 1.816, 0.334], [-1.573, 4.54, 0.334], [-3.145, 1.816, 0.334], [-11.009, 4.54, 2.3], [-12.582, 1.816, 2.3], [-7.864, 4.54, 2.3], [-9.436, 1.816, 2.3], [-4.718, 4.54, 2.3], [-6.291, 1.816, 2.3], [-1.573, 4.54, 2.3], [-3.145, 1.816, 2.3], [-9.436, 0.0, 2.872], [-11.009, 2.724, 2.872], [-6.291, 5.448, 2.872], [-7.864, 2.724, 2.872], [-3.145, 5.448, 2.872], [-4.718, 2.724, 2.872], [0.0, 0.0, 2.872], [-1.573, 2.724, 2.872], [-9.447, -0.002, 4.783], [-11.015, 2.722, 4.785], [-6.297, 5.442, 4.756], [-7.88, 2.722, 4.767], [-3.134, 5.446, 4.763], [-4.716, 2.722, 4.761], [-0.002, -0.003, 4.784], [-1.566, 2.728, 4.772], [-11.018, 4.535, 5.449], [-12.59, 1.812, 5.445], [-7.865, 4.538, 5.422], [-9.445, 1.814, 5.442], [-4.713, 4.546, 5.406], [-6.298, 1.813, 5.396], [-1.575, 4.536, 5.452], [-3.137, 1.814, 5.418], [-6.306, 1.813, 7.336], [-11.02, 4.526, 7.443], [-7.864, 4.535, 7.387], [-3.139, 1.817, 7.369], [-1.578, 4.534, 7.435], [-4.714, 4.553, 7.351], [-9.449, 1.807, 7.432], [-0.013, 1.804, 7.421], [-11.04, 2.702, 8.0], [-9.428, 5.424, 7.965], [-7.842, 2.72, 7.952], [-6.277, 0.012, 7.935], [-1.589, 2.708, 8.012], [-0.016, 5.448, 8.013], [-3.164, 0.018, 7.974], [-4.73, 2.725, 7.883], [-6.264, 0.015, 9.807], [-7.845, 2.72, 9.856], [-3.177, 0.046, 9.876], [-11.046, 2.671, 9.942], [-1.594, 2.699, 9.921], [-9.416, 5.418, 9.901], [-0.009, 5.441, 9.936], [-9.401, 1.809, 10.373], [-4.774, 2.716, 9.716], [-0.071, 1.786, 10.739], [-4.725, 4.488, 10.48], [-7.79, 4.538, 10.503], [-1.622, 4.546, 10.514], [-3.263, 1.877, 10.622], [-11.014, 4.518, 10.532], [-6.24, 1.794, 10.659], [-4.58, 2.961, 12.426], [-6.721, 4.347, 12.972], [-2.469, 4.205, 12.999], [-6.571, 1.585, 13.005], [-10.754, 4.298, 13.12], [-0.297, 1.575, 13.901], [-8.734, 1.567, 14.333], [-4.535, 4.346, 14.56], [-4.474, 1.492, 14.469], [-0.301, 4.243, 14.517], [-8.742, 4.263, 14.611], [-2.319, 0.257, 15.0], [-10.868, 2.8, 15.058], [-2.331, 2.816, 15.055], [-6.654, 0.228, 15.159], [-10.862, 0.312, 15.064], [-6.608, 2.933, 15.144], [-4.495, 0.177, 16.688], [-8.737, 0.24, 16.673], [-0.324, 0.252, 16.562], [-4.474, 2.886, 16.622], [-8.747, 2.86, 16.665], [-0.308, 2.851, 16.607], [-2.405, 1.538, 17.201], [-6.603, 1.569, 17.253], [-10.823, 1.547, 17.218], [-2.368, 4.268, 17.196], [-6.638, 4.266, 17.273], [-10.827, 4.285, 17.229], [-4.51, 1.555, 18.881], [-8.705, 1.548, 18.926], [-0.322, 1.539, 18.866], [-4.504, 4.224, 18.84], [-8.737, 4.263, 18.919], [-0.295, 4.268, 18.898], [-2.404, 0.153, 19.431], [-6.626, 0.159, 19.468], [-10.799, 0.213, 19.496], [-2.39, 2.917, 19.469], [-6.629, 2.918, 19.512], [-10.806, 2.895, 19.455]]}}], "notes_on_the_results": {"notes": ["the search could add or remove atoms at the chemical potentials given, as if from a reservoir, and the interface energy includes what that gained; had the two crystals been their only source, with pure elements left over or the alloy's proportions shifted, the same cells would give 1.60 J/m², or less if those elements reacted in turn"]}, "run_times": ["structure search with the learned potential PET-MAD, 5 runs (107 to 206 atoms): 482 to 1,299 s each on 16 vCPUs (AMD EPYC, Intel Xeon).", "r²SCAN relaxation in our DFT code, 4 runs (107 to 206 atoms): 178 to 840 s each on 16 vCPUs (AMD EPYC, Intel Xeon).", "r²SCAN single point in our DFT code (180 atoms): 2,871 s on 16 vCPUs (Intel Xeon).", "r²SCAN single point in our DFT code, 3 runs (107 to 206 atoms): 85 to 313 s each on 16 vCPUs (AMD EPYC)."]}